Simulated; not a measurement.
{"formula": "Pb2(SO4)F2", "space_group": "C2/c", "property": "point defect", "of": {"defect": "La on Pb's site"}, "method": {"name": "HSE06 supercell at one k-point, with the atoms held where r²SCAN left them after a search in PBEsol, and corrected for its size", "program": "VASP 6.6.1, with our DFT code for the band gap and the permittivities, and pydefect 0.10.1 for the correction"}, "notes": ["Charges from +1 to −1 were calculated, in a supercell of 54 atoms whose images lie 9.6 Å apart. There, at one mean-value k-point, away from Γ, VASP relaxed twelve defect structures with PBEsol, and then, with r²SCAN, the best at each charge that the defect held. A relaxation stops, often at its first step in the second functional, once it is predicted to gain under 4 meV more in the first or 8 meV in the second, and that gain is counted. One that runs out of steps may have up to 50 meV left. The size correction (after Kumagai and Oba) uses a static permittivity of 20 to 40 by axis.", "This La has its usual valence at a charge of +1, so at −1 the last electrons may be trapped on the host's atoms beside it. Only the nearest neighbours are listed, so longer bonds may be left out.", "In such a compound of Pb, HSE06's gap may be too wide as well as too narrow, and the levels' depths err with it.", "The remaining notes are on the crystal's structure and ground state.", "The gap in r²SCAN is typically 20 to 30% too narrow, by our tests.", "With spin–orbit coupling a gap in r²SCAN is usually too narrow, so it needn't be nearer the real one than the gap without."], "caution": "Some of these results are doubtful; see the notes after them.", "values": {"host_band_gap_eV": 5.05, "stable_charges": null, "transition_levels": [{"charges": "+1/-1", "above_valence_band_eV": null, "below_conduction_band_eV": null}]}, "structure": {"cell": {"a": 14.317, "b": 4.434, "c": 8.643, "beta": 107.91}, "sites": [["Pb", "8f", 0.155, -0.0118, 0.0765], ["S", "4e", 0, 0.5463, 0.25], ["O", "8f", -0.0054, 0.2562, 0.6077], ["O", "8f", 0.0899, 0.3609, 0.2874], ["F", "8f", 0.2471, 0.4677, 0.1209]], "relaxed_in": "r²SCAN", "starting_structure": "a measured one from the Crystallography Open Database"}, "ground_state": {"method": "r²SCAN", "program": "our DFT code", "energy_above_hull_meV_per_atom": 0, "magnetic_order": "none"}, "notes_on_the_results": {"notes": ["VASP then ran HSE06 on three of the defect's structures and on the perfect cell, with the atoms held. Those are the states that were stable in r²SCAN or might become so, with any other spin that lay lowest in PBEsol but that neither of the two could hold, and the hybrid hasn't tested any other charge. The valence-band top is the perfect cell's highest level, moved by r²SCAN's step from its k-point to the true top, and the gap of 5.1 eV is HSE06's by our DFT code. These values leave out spin–orbit coupling, which narrows the ground state's gap by 0.52 eV.", "The study in r²SCAN has these doubts. At a charge of 0 the electron settles on La, whose empty 4f levels r²SCAN puts too low, so that charge's energy and levels aren't settled. Whether a charge more negative than 0 is stable isn't known, since that turns on an energy that this method can't give. The hybrid ran only on its structures, so a level beside a charge of 0 isn't settled here either.", "As the Fermi level rises through the gap, the defect's charge seems to go from +1 to −1. (+1/−1) isn't settled: at a charge of 0, the study in r²SCAN, with self-interaction taken out, traps its electron, and the hybrid binds it less than that study does, and by under 0.6 eV if at all, on a structure from that study. Whatever that state's energy, the charges +1 and −1 cross 4.27 eV above the valence-band top and 0.78 eV below the conduction-band bottom, so the donor level is at least that deep. The charge of −1 may not be stable at all, since the state at a charge of 0 may lie lower.", "Counting from the valence-band top, the study from r²SCAN's energies, in the same gap, has (+1/0) at 3.86 eV; (0/−1) unsettled at 4.60 eV. That study's energy at a charge of 0 isn't plain r²SCAN's, whose self-interaction tends to spread a carrier. The trapped electron's energy is taken from its orbital, as calculated in the same structure without that carrier. Not all of that study's levels are settled.", "At a charge of +1, it has 4 F at 2.38 to 2.43 Å and 4 O at 2.49 to 2.72 Å, where Pb had 4 F at 2.47 to 2.63 Å and 4 O at 2.54 to 2.84 Å. At a charge of −1, it has 4 F at 2.18 to 2.49 Å and 4 O at 2.50 to 2.91 Å, where Pb had 4 F at 2.47 to 2.63 Å and 4 O at 2.54 to 2.84 Å, and lies 0.6 Å off the site, and one F atom has moved 1.0 Å towards the defect's site.", "With self-interaction taken out, the study in r²SCAN traps an electron 1.19 eV from the conduction-band bottom, at a charge of 0. Methods can differ by half an eV or more on such a carrier, even on one structure.", "At a charge of −1 at least one starting structure didn't settle, or rearranged the whole cell, and is left out. Where La has a partly filled d or f shell, its levels are less sure, since its structures and spins come from semilocal functionals, and a hybrid too can misplace such a shell.", "These further numbers aren't settled. A state at a charge of 0 isn't counted, since a carrier is bound less than in r²SCAN with its self-interaction taken out. If it is counted, then by HSE06's own states, at +1, 0 and −1, (+1/0) lies 0.98 eV inside the conduction band. The energy of so spread an electron depends on the cell. At its one k-point, the perfect crystal's lowest empty level lies 0.25 eV above the conduction-band bottom, and the electron gains up to 0.17 eV by exchange with itself."], "on_the_method": {"known_error": "Twenty donors' levels were 0.13 eV from measured ones on average, but the eight deeper than 0.1 eV were 0.3 off and the worst 1.2."}}, "run_times": {"this_property": ["Our DFT code, r²SCAN single point (18 atoms, 36 k-points): 10 s on 4 vCPUs (AMD EPYC).", "Our DFT code, r²SCAN single point (18 atoms, 144 k-points): 8 s on 16 vCPUs (AMD EPYC).", "Our DFT code, HSE06 single point with band energies (18 atoms, 30 k-points, bands at 3 k-points): 94 s on 16 vCPUs (AMD EPYC).", "Our DFT code, r²SCAN single point with band energies (18 atoms, 80 k-points, bands at 4 k-points): 16 s on 4 vCPUs (AMD EPYC).", "Our DFT code, r²SCAN DFPT Γ-point phonons, permittivity and Born charges with their ground state (18 atoms, 36 k-points, further k-points of its own for the field's response): 27 s on 16 vCPUs (AMD EPYC).", "pydefect, finite-size charge corrections, 22 runs: 1 to 3 s each on 4 vCPUs (AMD EPYC), summing to 43 s.", "Its runs, timed or not, include those on the perfect crystal, and the semilocal search for the defect's structures."]}}